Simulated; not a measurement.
{"molecule": "BHMe2", "what": "How dimethylborane ionises, takes up an electron and breaks into ions, in the gas", "formula": "C2H7B", "ligands": {"Me": "methyl"}, "about": "Each species is calculated as one molecule in vacuum, in its lowest form found. Molecules are chosen to fill series, and some have never been made.", "series": ["The ions of MHMe2, in the gas", "The ions of BMe2X, in the gas", "The ions of BHX2, in the gas", "The ions of BH₃₋ₙMeₙ, in the gas", "The ions of BHMeₙ, in the gas", "Ions by the loss of H from MHMe2, in the gas", "Ions by the loss of X from BMe2X, in the gas", "Ions by the loss of H from BHX2, in the gas", "Ions by the loss of H from BH₃₋ₙMeₙ, in the gas", "Ions by the loss of H from BHMeₙ, in the gas", "Ions by the loss of Me from MHMe2, in the gas", "Ions by the loss of Me from BMe2X, in the gas", "Ions by the loss of X from BHX2, in the gas", "Ions by the loss of Me from BH₃₋ₙMeₙ, in the gas"], "method": {"program": "PySCF 2.15.1, with density fitting. Our own code converges most of its orbitals, by direct minimisation, moves the atoms, and does some of its sums in a faster order.", "structures": "Relaxed in ωB97X-D3(BJ) and def2-TZVP (def2-SVP on C and H past 12 atoms), with core potentials beyond Kr, and with diffuse s and p functions for an anion. Differences of its forces gave the harmonic vibrations. Hirshfeld's charges and spins rest on spherical, spin-restricted Hartree–Fock atoms in their ground configurations, with fractional fillings.", "search": "A neutral's shapes, conformers and spins were searched with the learned potential OrbMol-v2, and then with DFT. Each ion was relaxed in its likely spins, first in def2-SVP, from the neutral's structure, from forms that the potential proposed and, with up to 8 atoms, from stretched and bent ones. It's the lowest form that any start reached, even if its bonds changed. Other isomers weren't searched for, and may lie lower.", "energies": "Differences of single points on those structures, with all electrons and scalar relativity (X2C), in x2c-TZVPPall with diffuse s, p and d functions (on H, x2c-TZVPall with a diffuse s). Each electronic state is the lowest found in ωB97X-D3(BJ), and the other methods start from it. Open shells are unrestricted, and so is a singlet where that was found to lower it. The main method is ωB97M-V, whose VV10 term is added after convergence, and B2GP-PLYP is a double hybrid. Each species has the spin that is lowest in ωB97M-V, unless all three other functionals put another lower. PBE0, and r²SCAN more so, tend to spread a hole or an extra electron too widely, which makes such ions too stable. An anion counts only if it holds its electron, in ωB97M-V and at its own structure, since the energy of one that doesn't depends on the basis.", "CCSD(T)": "On BHandHLYP's determinant of the same state, in x2c-QZVPPall with diffuse s to f functions (on H, x2c-TZVPPall with diffuse s and p). The empty orbitals are cut to the natural ones with fillings over about 10⁻⁴, and MP2 adds the rest. The valence is correlated, with the outer core of groups 1 to 12 and the filled d shell of groups 13 and 14. It isn't extrapolated to a complete basis.", "shared_terms": "Every method's value includes the same spin–orbit shift, from two-component X2C with Boettger's screening, in a split-valence basis, with 30% exact and 70% non-collinear Slater exchange, whose spin part is scaled where a transition metal's spin would otherwise change. In tests that scaling itself lowered a state by up to 0.14 eV (2% of an ionisation energy), and which states had it isn't recorded. The shift can also miss much of a degenerate level's lowering, which matters most in small radicals of heavy metals. Adiabatic values and thresholds are for 0 K, with the same unscaled zero-point energies. Vertical ones have none. An affinity is positive where the anion lies below the neutral.", "neutrals_whose_search_was_refined_in_PBE0-D3(BJ)_in_dft": ["BHMe2", "BMe2", "BHMe", "CH3"]}, "checks_against_measurements": ["On 58 measured vertical ionisation energies of main-group molecules (all closed-shell, and mostly halides, hydrides and organics), ωB97M-V is off by a mean of 0.14 eV (1.3%), which passes the limit of 3% that was set beforehand, as do its trends. Its mean signed error is -0.7%, and its largest is 0.64 eV. Its differences between related molecules are 8% off, and 123 of the 123 that are clearly not zero have the right sign. The other methods' mean errors are PBE0-D3(BJ) 2.6% on 58, r²SCAN-D4 3.9% on 58, B2GP-PLYP-D3(BJ) 1.5% on 58, CCSD(T) 0.8% on 57.", "On 34 measured adiabatic ionisation energies of main-group molecules (mostly small hydrides, halides and alkyls, and none of Ga, In, Sn or Zn), ωB97M-V is off by a mean of 0.16 eV (1.6%), which passes the limit of 3% that was set beforehand, as do its trends. Its mean signed error is -1.5%, and its largest is 0.49 eV. Its differences between related molecules are 6% off, and 62 of the 63 that are clearly not zero have the right sign. The other methods' mean errors are PBE0-D3(BJ) 2.0% on 52, r²SCAN-D4 2.6% on 52, B2GP-PLYP-D3(BJ) 1.4% on 52, CCSD(T) 0.7% on 52. Cases that ωB97M-V was probably fitted to don't count for it.", "On 16 measured thresholds of dissociative ionisation (of halomethanes, three hydrides and three carbonyls), ωB97M-V is off by a mean of 0.25 eV (2.1%), which passes the limit of 3% that was set beforehand, as do its trends. It had no case like this one, so this counts as unchecked.", "Vertical affinities and the other thresholds have no check of their own."], "check_of_the_search": "120 of these molecules, of up to 25 atoms, were drawn at random and calculated again from other starts, with twice the search. Of 63 main-group ones, 59 kept their ionisation energies and adiabatic affinity within 0.05 eV (about 0.5% of an ionisation energy), and in 1 a value changed by over 0.2 eV or only one search found the ion. Of 57 with a transition metal, 54 kept their ionisation energies and adiabatic affinity within 0.05 eV (about 0.5% of an ionisation energy), and in none a value changed by over 0.2 eV or only one search found the ion.", "check_in_a_second_code": "Psi4 1.11 repeated ωB97M-V's single points for 56 small molecules drawn at random, from its own first guess and with no search for the electronic state. Of 99 adiabatic ionisation energies and affinities, 88 agree within 0.02 eV (about 0.2% of an ionisation energy, or 1% of an affinity), and 9 differ by over 0.1 eV. In 8 of those Psi4's total energies are the higher, as they would be if it stopped in a higher state. The median difference is 0.3 meV. ", "ionisation": {"vertical_ionisation_energy": {"eV": {"ωB97M-V": 11.26, "PBE0-D3(BJ)": 11.03, "r²SCAN-D4": 10.83, "B2GP-PLYP-D3(BJ)": 11.3, "CCSD(T)": 11.5}, "agreement": "They agree on its sign, and span 0.67 eV (6% of ωB97M-V's).", "of_which_eV": {"spin–orbit": 0.0}}, "adiabatic_ionisation_energy": {"eV": {"ωB97M-V": 10.18, "PBE0-D3(BJ)": 10.01, "r²SCAN-D4": 9.9, "B2GP-PLYP-D3(BJ)": 10.21, "CCSD(T)": 10.35}, "agreement": "They agree on its sign, and span 0.45 eV (4% of ωB97M-V's).", "of_which_eV": {"zero-point": -0.12, "spin–orbit": 0.0}}, "the_ion's_relaxation_from_the_neutral's_structure_in_ωB97M-V_eV": -0.96, "the_orbital_that_is_emptied_in_ωB97M-V": {"percent_on": {"H 1s": 43, "C 2p": 31, "B 2p": 22}, "rms_radius_Å": 1.7, "without_that_electron_it_is_a": "doublet"}}, "attachment": {"notes": ["At the neutral's structure, BHMe2⁻ isn't bound in these calculations, so no vertical affinity is given.", "No form of BHMe2⁻ was found that holds its electron and lies less than 1 eV above BHMe2, in ωB97X-D3(BJ) and without zero-point energy."]}, "breaking": {"a_threshold_is": "The least energy that an electron has to bring, for two parts at rest in their lowest forms. An ion can appear later than that, since no barrier or rate of breaking is calculated, and attachment happens only at the molecule's resonances, which aren't calculated either. A negative threshold means that the step gives out energy. To break a bond into neutrals or an ion pair, an electron usually has to excite the molecule first, which can take several eV more than the energy given. Only the breaks that are listed were calculated, and another, such as one within a ligand or the loss of H2 or HX, may need less.", "breaks": [{"parts": [{"species": "BMe2", "name": "dimethylboron", "spins": {"BMe2": "doublet", "BMe2⁺": "singlet", "BMe2⁻": "singlet"}, "in_ωB97M-V_eV": {"adiabatic ionisation energy": 5.87, "adiabatic electron affinity": 0.06}}, {"species": "H", "name": "hydrogen atom", "spins": {"H": "doublet", "H⁺": "singlet", "H⁻": "singlet"}, "in_ωB97M-V_eV": {"adiabatic ionisation energy": 13.45, "adiabatic electron affinity": 0.76}}], "thresholds": [{"bond dissociation energy at 0 K": "BHMe2 → BMe2 + H", "eV": {"ωB97M-V": 4.46, "PBE0-D3(BJ)": 4.22, "r²SCAN-D4": 4.19, "B2GP-PLYP-D3(BJ)": 4.34, "CCSD(T)": 4.42}, "agreement": "They agree on its sign, and span 0.27 eV (6% of ωB97M-V's).", "of_which_eV": {"zero-point": -0.29, "spin–orbit": 0.0}}, {"dissociative ionisation": "e⁻ + BHMe2 → BMe2⁺ + H + 2 e⁻", "eV": {"ωB97M-V": 10.32, "PBE0-D3(BJ)": 10.3, "r²SCAN-D4": 10.3, "B2GP-PLYP-D3(BJ)": 10.34, "CCSD(T)": 10.49}, "agreement": "They agree on its sign, and span 0.19 eV (2% of ωB97M-V's).", "of_which_eV": {"zero-point": -0.29, "spin–orbit": 0.0}, "dissociation_energy_of_BHMe2⁺_into_these_in_ωB97M-V_eV": 0.15}, {"dissociative ionisation": "e⁻ + BHMe2 → BMe2 + H⁺ + 2 e⁻", "eV": {"ωB97M-V": 17.91, "PBE0-D3(BJ)": 17.86, "r²SCAN-D4": 17.79, "B2GP-PLYP-D3(BJ)": 17.92, "CCSD(T)": 18.02}, "agreement": "They agree on its sign, and span 0.23 eV (1% of ωB97M-V's).", "of_which_eV": {"zero-point": -0.29, "spin–orbit": 0.0}, "dissociation_energy_of_BHMe2⁺_into_these_in_ωB97M-V_eV": 7.73}, {"dissociative attachment": "e⁻ + BHMe2 → BMe2⁻ + H", "eV": {"ωB97M-V": 4.4, "PBE0-D3(BJ)": 4.34, "r²SCAN-D4": 4.34, "B2GP-PLYP-D3(BJ)": 4.39, "CCSD(T)": 4.26}, "agreement": "They agree on its sign, and span 0.14 eV (3% of ωB97M-V's).", "of_which_eV": {"zero-point": -0.34, "spin–orbit": 0.0}}, {"dissociative attachment": "e⁻ + BHMe2 → BMe2 + H⁻", "eV": {"ωB97M-V": 3.69, "PBE0-D3(BJ)": 3.64, "r²SCAN-D4": 3.51, "B2GP-PLYP-D3(BJ)": 3.83, "CCSD(T)": 3.7}, "agreement": "They agree on its sign, and span 0.32 eV (9% of ωB97M-V's).", "of_which_eV": {"zero-point": -0.29, "spin–orbit": 0.0}}, {"ion pair": "e⁻ + BHMe2 → BMe2⁺ + H⁻ + e⁻", "eV": {"ωB97M-V": 9.56, "PBE0-D3(BJ)": 9.72, "r²SCAN-D4": 9.62, "B2GP-PLYP-D3(BJ)": 9.83, "CCSD(T)": 9.77}, "agreement": "They agree on its sign, and span 0.27 eV (3% of ωB97M-V's).", "of_which_eV": {"zero-point": -0.29, "spin–orbit": 0.0}}]}, {"parts": [{"species": "BHMe", "name": "hydrido(methyl)boron", "spins": {"BHMe": "doublet", "BHMe⁺": "singlet", "BHMe⁻": "singlet"}, "in_ωB97M-V_eV": {"adiabatic ionisation energy": 6.84, "adiabatic electron affinity": 0.05}}, {"species": "CH3", "name": "methyl radical", "spins": {"CH3": "doublet", "CH3⁺": "singlet", "CH3⁻": "singlet"}, "in_ωB97M-V_eV": {"adiabatic ionisation energy": 9.74, "adiabatic electron affinity": 0.05}}], "thresholds": [{"bond dissociation energy at 0 K": "BHMe2 → BHMe + CH3", "eV": {"ωB97M-V": 4.53, "PBE0-D3(BJ)": 4.36, "r²SCAN-D4": 4.14, "B2GP-PLYP-D3(BJ)": 4.36, "CCSD(T)": 4.42}, "agreement": "They agree on its sign, and span 0.39 eV (9% of ωB97M-V's).", "of_which_eV": {"zero-point": -0.29, "spin–orbit": 0.0}}, {"dissociative ionisation": "e⁻ + BHMe2 → BHMe⁺ + CH3 + 2 e⁻", "eV": {"ωB97M-V": 11.37, "PBE0-D3(BJ)": 11.43, "r²SCAN-D4": 11.27, "B2GP-PLYP-D3(BJ)": 11.31, "CCSD(T)": 11.4}, "agreement": "They agree on its sign, and span 0.16 eV (1% of ωB97M-V's).", "of_which_eV": {"zero-point": -0.26, "spin–orbit": 0.0}, "dissociation_energy_of_BHMe2⁺_into_these_in_ωB97M-V_eV": 1.19}, {"dissociative ionisation": "e⁻ + BHMe2 → BHMe + CH3⁺ + 2 e⁻", "eV": {"ωB97M-V": 14.26, "PBE0-D3(BJ)": 14.35, "r²SCAN-D4": 14.29, "B2GP-PLYP-D3(BJ)": 14.14, "CCSD(T)": 14.23}, "agreement": "They agree on its sign, and span 0.21 eV (1% of ωB97M-V's).", "of_which_eV": {"zero-point": -0.25, "spin–orbit": 0.0}, "dissociation_energy_of_BHMe2⁺_into_these_in_ωB97M-V_eV": 4.09}, {"dissociative attachment": "e⁻ + BHMe2 → BHMe⁻ + CH3", "eV": {"ωB97M-V": 4.48, "PBE0-D3(BJ)": 4.49, "r²SCAN-D4": 4.32, "B2GP-PLYP-D3(BJ)": 4.48, "CCSD(T)": 4.34}, "agreement": "They agree on its sign, and span 0.17 eV (4% of ωB97M-V's).", "of_which_eV": {"zero-point": -0.34, "spin–orbit": 0.0}}, {"dissociative attachment": "e⁻ + BHMe2 → BHMe + CH3⁻", "eV": {"ωB97M-V": 4.47, "PBE0-D3(BJ)": 4.43, "r²SCAN-D4": 4.27, "B2GP-PLYP-D3(BJ)": 4.41, "CCSD(T)": 4.37}, "agreement": "They agree on its sign, and span 0.20 eV (4% of ωB97M-V's).", "of_which_eV": {"zero-point": -0.32, "spin–orbit": 0.0}}, {"ion pair": "e⁻ + BHMe2 → BHMe⁺ + CH3⁻ + e⁻", "eV": {"ωB97M-V": 11.31, "PBE0-D3(BJ)": 11.5, "r²SCAN-D4": 11.4, "B2GP-PLYP-D3(BJ)": 11.35, "CCSD(T)": 11.35}, "agreement": "They agree on its sign, and span 0.19 eV (2% of ωB97M-V's).", "of_which_eV": {"zero-point": -0.29, "spin–orbit": 0.0}}]}], "notes": ["In ωB97M-V the lowest dissociative ionisation here is e⁻ + BHMe2 → BMe2⁺ + H + 2 e⁻, at 10.32 eV. It's the lowest in the other methods too.", "In ωB97M-V the lowest dissociative attachment here is e⁻ + BHMe2 → BMe2 + H⁻, at 3.69 eV. It's the lowest in the other methods too."]}, "structures": [{"species": "BHMe2", "spin": "singlet", "in_ωB97X-D3(BJ)": {"parts": [{"part": "B", "count": 1, "Hirshfeld_charge_e": 0.18}, {"part": "H", "count": 1, "distances_Å": {"B–H": 1.204}, "Hirshfeld_charge_e": -0.06}, {"part": "Me", "count": 2, "distances_Å": {"B–C": 1.566}, "Hirshfeld_charge_e": -0.06}], "angles_degrees": {"C–B–C": [123], "C–B–H": [119]}, "zero_point_energy_eV": 2.312, "atoms_Å": "B 0.000 0.000 0.000; H 0.676 -0.490 -0.868; C 0.038 -0.640 1.429; H 0.960 -0.263 1.898; H 0.139 -1.729 1.419; H -0.791 -0.349 2.079; C -0.878 1.248 -0.351; H -1.773 0.848 -0.852; H -1.227 1.815 0.516; H -0.414 1.923 -1.074"}}, {"species": "BHMe2⁺", "spin": "doublet", "⟨S²⟩_in_ωB97M-V": 0.75, "starts_relaxed": {"by the learned potential": 18, "by DFT": 3}, "in_ωB97X-D3(BJ)": {"parts": [{"part": "B", "count": 1, "Hirshfeld_charge_e": 0.35, "Hirshfeld_spin": 0.26}, {"part": "H", "count": 1, "distances_Å": {"B–H": 1.242}, "Hirshfeld_charge_e": 0.1, "Hirshfeld_spin": 0.2}, {"part": "Me", "count": 1, "distances_Å": {"B–C": 1.5}, "Hirshfeld_charge_e": 0.16, "Hirshfeld_spin": 0.06}, {"part": "Me", "count": 1, "distances_Å": {"B–C": 1.645}, "Hirshfeld_charge_e": 0.38, "Hirshfeld_spin": 0.48}], "angles_degrees": {"C–B–C": [137], "C–B–H": [88, 135]}, "zero_point_energy_eV": 2.193, "atoms_Å": "B 0.000 0.000 0.000; H 0.744 0.040 -0.994; C -0.024 -0.787 1.277; H 0.924 -0.635 1.812; H -0.070 -1.859 1.039; H -0.854 -0.536 1.945; C -0.911 1.174 -0.707; H -1.842 0.583 -0.711; H -0.795 1.895 0.121; H -0.679 1.604 -1.676"}}], "run_times": ["ωB97X-D3(BJ) relaxations of a neutral species, with its vibrations, and its single points in four functionals and with spin–orbit coupling, and its ions at that structure, its Hartree–Fock orbitals and its dipole in small fields, in PySCF, 5 runs (1 to 10 atoms): 6 to 290 s each on 4 vCPUs (AMD EPYC).", "CCSD(T) in a quadruple-zeta basis, in PySCF, 14 runs (1 to 10 atoms): 4 to 132 s each on 4 vCPUs (AMD EPYC, Intel Xeon).", "search over the ions' shapes, conformers and spins, with the learned potential OrbMol-v2, 4 runs (4 to 10 atoms): 19 to 46 s each on 4 vCPUs (AMD EPYC).", "ωB97X-D3(BJ) relaxations of a cation, with its vibrations, and its single points in four functionals and with spin–orbit coupling, in PySCF, 5 runs (1 to 10 atoms): 4 to 225 s each on 4 vCPUs (AMD EPYC).", "ωB97X-D3(BJ) relaxations of an anion, in PySCF (10 atoms): 75 s on 4 vCPUs (AMD EPYC).", "ωB97X-D3(BJ) relaxations of an anion, with its vibrations, and its single points in four functionals and with spin–orbit coupling, in PySCF, 4 runs (1 to 9 atoms): 4 to 258 s each on 4 vCPUs (AMD EPYC)."]}